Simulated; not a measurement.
{"formula": "CsK2AgCl4", "space_group": "Cmcm", "property": "orbital make-up of the electronic states", "method": {"name": "r²SCAN+rVV10, with Löwdin's projections of the states", "program": "our DFT code", "known_error": "In our tests on 61 crystals, our DFT code and VASP agreed within 0.05 eV on a centre and 1 point on a share nine times in ten, but another choice of orbitals often changes a share by 10 to 60% of itself, and typically moves a centre by 0.1 eV, or by 0.3 for an early metal's d and 0.7 for a metal's p."}, "notes": ["Our DFT code projects the states on free atoms' orbitals, made orthogonal by Löwdin's method, and our own script averages over energy, so counts and shares are approximate.", "A shell's centre is the mean energy of the middle 80% of its filled states, over all its element's atoms, and its marks are the means around their 10% and 90% points. Its count includes its share of the bonds, so a formally empty shell has one too.", "Energies are from the valence-band top, and states are counted down to −12 eV, or −17 for Cs 5p, K 3p and Cl 3p. A shell may have gaps between its marks, so its centre is a mean and needn't be a level. Weight in a distant band can pull a mark far out, and the centre too.", "The shares of the highest filled and the lowest empty state are means over any states that are degenerate with them. Those within 0.3 eV can differ, since a flatter band nearby can outweigh that state.", "The empty d shell of Cs isn't projected on, so the other atoms' shares take in part of that weight.", "These states are calculated without spin–orbit coupling, which would split Cs 5p.", "The remaining notes are on the crystal's structure and ground state.", "r²SCAN+rVV10 puts Cu's and Ag's filled d levels too high, so such a compound's gap is typically 1 to 2 eV too narrow, and can close."], "caution": "Some of these results are doubtful; see the notes after them.", "values": {"filled_shells": {"Cs 5p": {"electrons_per_atom": 6.0, "centre_eV": -6.76, "lower_mark_eV": -6.9, "upper_mark_eV": -6.5}, "K 3p": {"electrons_per_atom": 6.0, "centre_eV": -11.58, "lower_mark_eV": -11.7, "upper_mark_eV": -11.4}, "Ag 4d": {"electrons_per_atom": 9.9, "centre_eV": -1.6, "lower_mark_eV": -3.0, "upper_mark_eV": -0.2}, "Cl 3p": {"electrons_per_atom": 5.7, "centre_eV": -1.53, "lower_mark_eV": -3.0, "upper_mark_eV": -0.5}}, "shares_within_0.3_eV_of_the_valence_band_top_percent": {"Cl 3p": 50, "Ag 4d": 48, "the rest": 2}, "shares_within_0.3_eV_of_the_conduction_band_bottom_percent": {"Cl 3p": 9, "the rest": 91}, "shares_of_the_highest_filled_state_percent": {"Cl 3p": 53, "Ag 4d": 46, "the rest": 1}, "shares_of_the_lowest_empty_state_percent": {"Cl 3p": 7, "the rest": 93}}, "structure": {"cell": {"a": 4.437, "b": 15.002, "c": 15.053}, "sites": [["Cs", "4c", 0, 0.1145, 0.25], ["K", "8f", 0, 0.3703, 0.0515], ["Ag", "4c", 0, 0.8473, 0.25], ["Cl", "4a", 0, 0, 0], ["Cl", "4c", 0, 0.4364, 0.25], ["Cl", "8f", 0, 0.2617, 0.6189]], "relaxed_in": "r²SCAN+rVV10", "starting_structure": "a calculated one from the Alexandria database"}, "ground_state": {"method": "r²SCAN+rVV10", "program": "our DFT code", "energy_above_hull_meV_per_atom": 21, "magnetic_order": "none"}, "notes_on_the_results": {"notes": ["The highest energy at which Cs 5p holds most of the states is −6.53 eV, and the next band begins 3.00 eV above that. The highest energy at which K 3p holds most of the states is −11.38 eV, and the next band begins 4.30 eV above that.", "The rest of the states lies in shells that aren't named, such as most elements' outer s, or in no orbital, as between the atoms. At the conduction-band bottom it is so large that the named shells are a poor description. Most metals' empty p shells aren't projected on, so their neighbours' counts and shares take in part of that weight."]}, "run_times": {"this_property": ["Our DFT code, r²SCAN+rVV10 single point with density of states (16 atoms, 108 k-points, 676-point k-mesh for the density of states): 55 s on 16 vCPUs (Intel Xeon)."]}}